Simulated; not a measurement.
{"formula": "LaIn3Bi2", "space_group": "C2/c", "property": "optical response and colour of a metal", "method": {"name": "r²SCAN+rVV10", "program": "dft", "known_error": "In our tests on 21 metals, its reflectance near 633 nm missed the measured one by 4 percentage points in the median, but by 19 to 28 in copper, TiN and AuAl₂, and in an earlier test by 38 in VN."}, "notes": ["The spectrum is that of independent particles, without local fields or spin–orbit coupling. The free electrons' damping isn't calculated, but taken as 0.1 eV. The transitions between bands are smeared by 0.1 eV, and their lifetimes, which would smooth peaks and dips, are left out.", "A reflectance is a flat surface's at normal incidence, and the colour is that of its mirror reflection in daylight. They and ε are means over polarisations. The film is free-standing and has that mean ε, and the sunlight is AM1.5G. The sphere is far smaller than the wavelength, and a value for a range is a mean over photon energy.", "r²SCAN+rVV10 misplaces the f levels of La, so the transitions from or to them are unreliable.", "The lowest plasmon is taken as the first energy at which ε₁ rises through zero with an ε₂ under 2, or under 5 if that zero is sharp. The strongest peak of energy loss can lie far higher. Over 8 eV ε₁ often grazes zero, so the plasmon can be many eV wide, and another zero could have counted. Its energy hasn't been tested against measurement."], "caution": "The crystal's structure or ground state is in some doubt; see the notes after the results.", "values": {"unscreened_plasma_energy_of_free_electrons_eV": 3.54, "least_unscreened_plasma_energy_over_polarisations_eV": 3.33, "polarisation_of_plasmon_and_onset": "in the direction in which the crystal conducts best", "lowest_plasmon_eV": 11.84, "interband_onset_eV": null, "reflectance_percent": {"450 nm": 64, "550 nm": 68, "633 nm": 71, "650 nm": 71}, "permittivity_at_633_nm": {"ε1": -16, "ε2": 26}, "interband_ε2": {"0.5 eV": 122, "0.75 eV": 85, "1 eV": 60, "1.25 eV": 49, "1.5 eV": 42, "2 eV": 25, "3 eV": 14, "5 eV": 5.1}, "plasmonic_quality_−ε1/ε2_at_633_nm": 0.61, "colour_CIELAB": {"L*": 86, "a*": 1, "b*": 3, "C*": 3}, "sunlight_absorbed_by_an_opaque_piece_percent": 29, "daylight_through_a_10_nm_film_percent": 18, "width_of_hyperbolic_range_eV": 0.0, "absorption_of_a_small_sphere_in_water_um2_per_um3": {"400 to 700 nm": 12, "700 to 1350 nm": 3.0}, "mean_interband_ε2_from_800_to_2500_nm": 67}, "structure": {"cell": {"a": 6.713, "b": 11.604, "c": 8.927, "beta": 91.77}, "sites": [["La", "4e", 0, 0.1069, 0.25], ["In", "4e", 0, 0.6047, 0.25], ["In", "8f", 0.2454, 0.3682, 0.0692], ["Bi", "8f", 0.2273, 0.3733, 0.4081]], "relaxed_in": "r²SCAN+rVV10", "starting_structure": "a calculated one from the Alexandria database"}, "ground_state": {"method": "r²SCAN+rVV10", "program": "dft", "energy_above_hull_meV_per_atom": 78, "magnetic_order": "none"}, "notes_on_the_results": {"notes": ["The free electrons' plasma energy is 3.54 eV (3.8 at 8° from c, 3.4 along b and 3.3 nearly perpendicular to the bc plane). The plasmon is given for light polarised in the direction in which the crystal conducts best. With the transitions between bands, the lowest plasmon lies at 11.84 eV, where that polarisation's ε₁ rises through zero and ε₂, with the free electrons' part, is 0.36.", "For light polarised in the direction in which the crystal conducts best, the ε₂ of the transitions between bands is already over 1 at 0.3 eV, the lowest energy that is looked at, so no onset is given. A clear window, in which it stays under 1 just above the plasmon, is looked for only where the plasmon lies under 5 eV.", "The absorption of a small sphere of it in water has no strong, clear peak between 0.5 and 5 eV, but rises to 83 μm² per μm³ by 5 eV. The sphere's plasmon needs ε₁ near −3.5 and a small ε₂.", "The remaining notes are on the crystal's structure and ground state.", "Started from a learned potential's guess instead, DFT relaxes the crystal into another form, with space group C2/c and 28.77 Å³ per atom, which is 14 meV per atom lower, and which the energy above the hull doesn't count."]}, "run_times": {"this_property": ["r²SCAN+rVV10 single point with independent-particle optics (12 atoms, 180 k-points, 200 bands, k·p interpolation between the k-points): 81 s on 16 vCPUs (Intel Xeon)."]}}